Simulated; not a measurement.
{"formula": "Hg3AsS4Br", "space_group": "P6_3mc", "property": "an insulator's gap by self-consistent GW, the same whatever the starting functional", "method": {"name": "QSGW, starting from the crystal as relaxed in r²SCAN", "program": "VASP 6.6.1; our DFT code", "as_run": ["QSGW, by VASP on top of our DFT code's G₀W₀, on the structure that r²SCAN relaxed in our DFT code, without spin–orbit coupling or phonons. Starting from HSE06, the levels and orbitals are iterated in both G and the screening."], "by_quantity": ["band gap, least direct gap: QSGW"], "in_general": "Quasiparticle self-consistent GW iterates the levels and orbitals until they reproduce themselves, so it doesn't depend on the starting functional. Its screening lacks the attraction between electrons and holes and is too weak, so its gaps were 0.55 eV wider than measured ones on average over 154 crystals (Großmann and colleagues, 2025). Spin–orbit coupling and phonons, which both narrow gaps, are left out. Our DFT code calculates the first step and VASP the further cycles. Our own scripts extrapolate the first step in plane waves and k-points, add the cycles' change, corrected for their coarse mesh, and interpolate onto denser bands."}, "notes": ["QSGW, by VASP on top of our DFT code's G₀W₀, on the structure that r²SCAN relaxed in our DFT code, without spin–orbit coupling or phonons. Starting from HSE06, the levels and orbitals are iterated in both G and the screening."], "values": {"band_gap_by_QSGW_in_eV": 3.03, "least_direct_gap_by_QSGW_in_eV": 3.31}, "structure": {"cell": {"a": 7.505, "c": 9.626}, "sites": [["Hg", "6c", 0.496, 0.504, 0], ["As", "2a", 0, 0, 0.0128], ["S", "2b", "1/3", "2/3", 0.1328], ["S", "6c", 0.1492, 0.8508, 0.3874], ["Br", "2b", "1/3", "2/3", 0.7174]], "relaxed_in": "r²SCAN", "starting_structure": "a measured one from the Crystallography Open Database"}, "notes_on_the_results": {"notes": ["Band gap by QSGW: 3.03 eV, indirect, from M to Γ. The least direct gap is 3.31 eV, at Γ.", "Between the two edge states HSE06 gives a gap of 2.38 eV, one step of GW from it gives 2.89 and QSGW gives 3.03.", "Spin–orbit coupling changes r²SCAN's gap by under 0.02 eV, which isn't included."], "on_the_method": {"caveats": ["The numerical error is about ±0.15 eV, its largest part from interpolating between the mesh's k-points."], "uncertainty_of_the_calculation": {"band gap": "0.15 eV"}}}, "run_times": {"this_calculation": ["Our DFT code, G₀W₀@HSE06 quasiparticle energies with their ground state, 2 runs (18 atoms, 1,172 bands, 100 eV screening cutoff): 70 s (2×2×2 k-mesh) and 3.5 min (18 k-points) on 16 vCPUs (Intel Xeon).", "Our DFT code, G₀W₀@r²SCAN quasiparticle energies with their ground state, 2 runs (18 atoms, 1 k-point): 18 s (1,172 bands, 100 eV screening cutoff) and 27 s (1,263 bands, 105 eV screening cutoff) on 4 vCPUs (AMD EPYC).", "Our DFT code, G₀W₀@r²SCAN quasiparticle energies with their ground state (18 atoms, 1 k-point, 2,376 bands, 165 eV screening cutoff): 13 s on 16 vCPUs (AMD EPYC).", "Our DFT code, G₀W₀@r²SCAN quasiparticle energies with their ground state (18 atoms, 1 k-point, 4,586 bands, 260 eV screening cutoff): 50 s on 60 vCPUs (AMD EPYC).", "Our DFT code, r²SCAN single point with band energies, 2 runs (18 atoms, 3×3×3 k-mesh, bands at 4 k-points): 15 to 30 s each on 4 vCPUs (AMD EPYC).", "Our DFT code, r²SCAN+SOC single point with band energies (18 atoms, 3×3×3 k-mesh, with a search for the band edges over many further k-points): 83 s on 16 vCPUs (Intel Xeon)."]}}